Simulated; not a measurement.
{"fragment": "CHCHCCHCH", "formula": "C5H4", "face": "HfSi(210)", "about": "Part of a network of reactions for the thermal atomic layer deposition of HfSi on itself. The slab was cut from the crystal at rev-vdW-DF2's lattice (a = 6.878, b = 3.778, c = 5.234 Å), and is 6.0 Å thick, with its lowest 42% of atoms held and Si outermost. In rev-vdW-DF2 it had the lowest surface energy of 39 endings of 9 low-index faces that aren't polar, each in its smallest cell, at chemical potentials midway between those of the film's equilibria with its two neighbouring solids. In rev-vdW-DF2's tests of this slab with Cl, CO and an adatom, a finer k-mesh than the energies' moved an energy of adsorption by up to 0.004 eV (0.2%), a wider cell (where the site was the same) by 0.009 eV (0.5%), and more held layers by 0.07 eV (4.1%), where the percentages are of those energies' mean size.", "method": "Plane-wave PAW DFT. rev-vdW-DF2 made the structures and vibrations, from starts that learned potentials proposed, and r²SCAN+rVV10, optB88-vdW and RPBE are single points on those structures. optB88-vdW is close kin to rev-vdW-DF2, so their agreement shows little, and RPBE has no dispersion, so it binds large fragments too weakly. A star marks what is adsorbed. Each fragment is alone in its cell on a clean face, where a film that grows is crowded and rough. Energies are electronic, with no zero-point energy unless they say so. The slab is Hf24Si24, with its lowest 20 atoms held, in a cell of 1.07 nm² by 22.5 Å, with a dipole correction. Its k-mesh is 2×2 shifted for structures and 3×3 for energies, which are extrapolated from a Gaussian smearing of 0.2 eV. Each energy had a search for lower electronic states. rev-vdW-DF2's also tested for a magnet, and the other methods have spin only where it found one. Free molecules and solids were relaxed in rev-vdW-DF2 too, in cells and meshes of their own, and each method has one cutoff for them and the slab. Atoms count as bonded within 1.22 times the sum of their covalent radii plus 0.1 Å, and hollows of different stacking aren't told apart. Wavenumbers are with the slab held still, so by the reduced mass the stretch of a bond to one of its atoms is too low, by up to about half where that atom is much the lighter.", "search": "The learned potential PET-MAD relaxed 112 starts, which were made by docking it at random sites. It then tried 96 changes to the lowest. Another learned potential relaxed 144 more starts. DFT relaxed 6 of the proposed structures.", "known_errors": ["Against 9 binding energies of H, O and small molecules on Ru, Rh and Ir, derived from measurements, the mean absolute error was 0.33 eV (29% of the mean size) in rev-vdW-DF2, 0.49 (43%) in r²SCAN+rVV10, 0.33 (29%) in optB88-vdW and 0.29 (25%) in RPBE. In rev-vdW-DF2, all of them were too strong. RPBE's error is mostly that of NH₃ and two alkanes, which it binds too weakly or not at all. In rev-vdW-DF2, 7 differences between them of over 0.2 eV (0.61 on average) were 25% off, and 100% had the right sign. So rev-vdW-DF2 missed our pass mark (0.2 eV and 25%, with differences under 50% off and 85% right in sign). Trends between faces are barely tested. No measured case had a halogen, a precursor or a large ligand, or was on Mo or a compound.", "A random 75 early fragments were searched again, about three times as hard and from another seed. In rev-vdW-DF2 that found a state over 0.1 eV lower (3% of a mean formation energy) in 6 of them, by at most 0.8 eV. The larger ones among them had had about 50 to 65 starts on PET-MAD, where later ones have 112."], "first_starts_that_became_something_else_on_PET-MAD": {"cyclo[CCHCHCHCH]*": 7, "cyclo[C(CHCH)CHCH]*": 5, "CHCHC* + C2H2*": 1}, "formation_energy_eV": {"reaction": "5 CH4(g) → CHCHCCHCH* + 8 H2(g)", "rev-vdW-DF2": 5.06, "r²SCAN+rVV10": 5.77, "optB88-vdW": 5.1, "RPBE": 6.96, "range": "1.90 eV, 33% of their mean size (0.71 eV without RPBE)", "signs": "agree"}, "in_rev-vdW-DF2": {"bonded": "C to 2 Hf (×2); C to 1 Hf (×2); C to 2 Hf and 1 Si", "bonds_to_the_slab_Å": {"C1–Hf(s)": [2.18, 2.5], "C3–Hf(s)": [2.65], "C5–Hf(s)": [2.32, 2.38], "C6–Hf(s)": [2.42], "C8–Si(s)": [1.9], "C8–Hf(s)": [2.45, 2.5]}, "own_bonds_Å": {"C1–H2": 1.13, "C1–C3": 1.39, "C3–H4": 1.1, "C3–C5": 1.42, "C5–C6": 1.42, "C6–H7": 1.1, "C6–C8": 1.43, "C8–H9": 1.11}, "bader_charge_e": -2.35, "bader_charges_e": {"C1": -0.64, "H2": -0.01, "C3": -0.05, "H4": 0.03, "C5": -0.59, "C6": -0.12, "H7": 0.05, "C8": -1.04, "H9": 0.03}, "work_function_eV": {"clean": 4.4, "with_it": 3.97}, "d_band_centre_of_the_bonded_atoms_when_clean_eV": 1.42, "largest_move_of_a_slab_atom_Å": 0.28, "wavenumbers_cm-1": "133 195 254 293 300 359 370 413 467 558 647 663 689 808 863 951 1053 1141 1200 1214 1271 1386 1443 2708 2911 2974 3018", "poses_and_their_eV_above_it_on_the_structures_mesh": [["C to 2 Hf (×2); C to 1 Hf (×2); C to 2 Hf and 1 Si", 0.0], ["C to 1 Hf and 1 Si; C to 1 Hf (×2); C to 2 Hf; C to 2 Hf and 1 Si; H to 1 Hf", 0.09], ["C to 2 Hf and 1 Si; H to 1 Hf; C to 1 Hf (×2); C to 2 Hf; C to 1 Hf and 1 Si", 0.11], ["C to 2 Hf and 1 Si (×2); C to 1 Hf (×2); C to 2 Hf", 0.22], ["C to 2 Hf and 1 Si; H to 1 Hf; C to 1 Hf (×2); C to 2 Hf (×2)", 0.29]], "structure_Å": "C1 0.00 0.00 1.17; H2 -0.31 0.88 1.80; C3 0.81 -0.90 1.84; H4 1.09 -0.72 2.89; C5 1.44 -1.98 1.18; C6 2.04 -3.12 1.77; H7 1.68 -3.54 2.72; C8 3.12 -3.70 1.04; H9 3.70 -4.50 1.52; Hf(s) 1.70 -0.42 -0.61; Hf(s) -1.20 0.95 -0.38; Hf(s) 1.15 -3.64 -0.42; Hf(s) 4.11 -4.99 -0.85; Si(s) 3.65 -2.24 -0.06"}, "run_times": ["a search for a fragment's poses with the learned potential PET-MAD (57 atoms): 331 s on 16 vCPUs (AMD EPYC).", "relaxations with a learned potential, and not DFT (57 atoms): 24 s on one shared H100.", "rev-vdW-DF2 relaxation of a slab, 7 runs (48 to 57 atoms): 51 to 131 s each on 16 vCPUs (AMD EPYC, Intel Xeon).", "rev-vdW-DF2 single point on a slab, with a search for lower electronic states, 4 runs (48 to 57 atoms): 25 to 308 s each on 16 vCPUs (AMD EPYC, Intel Xeon).", "r²SCAN+rVV10 single point on a slab, with a search for lower electronic states, 2 runs (48 to 57 atoms): 90 to 138 s each on 16 vCPUs (AMD EPYC).", "optB88-vdW single point on a slab, with a search for lower electronic states, 2 runs (48 to 57 atoms): 43 to 50 s each on 16 vCPUs (AMD EPYC).", "RPBE single point on a slab, with a search for lower electronic states, 2 runs (48 to 57 atoms): 24 to 129 s each on 16 vCPUs (AMD EPYC, Intel Xeon).", "rev-vdW-DF2 force constants of an adsorbate by finite differences in the DFT code, 2 runs (57 atoms): 326 to 662 s each on 16 vCPUs (AMD EPYC, Intel Xeon)."]}